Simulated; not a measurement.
{"material": "amorphous Hf₅₂Y₃₇Ti₁₁ oxide", "family": "amorphous high-κ oxides", "design": {"base": "Hf", "second": "Ti", "second_percent": 11, "third": "Y", "third_percent": 37, "fourth": null, "fourth_percent": 0, "nitrogen": 0}, "nominal_atomic_percent": {"Hf": 18.47, "O": 64.48, "Ti": 3.91, "Y": 13.14}, "method": "One cell of this glass, which learned potentials quenched from the melt and DFT then relaxed. One cell's values scatter about the glass's. Springs kept the hot anions from pairing. So fast a quench leaves more disorder than a real glass has, and the composition may really crystallise or unmix. VASP then calculated the cells in r²SCAN+rVV10 at one k-point, without spin. A cell counts as relaxed if no force is over 0.15 eV/Å. A learned potential proposes how the ions follow a strain or a field, and directions in which it slides are pinned. That can leave one cell's modulus a fifth too high. The moduli are Voigt's averages, an upper bound. Neighbours are counted within 1.32 times the cation's usual distance to its three nearest anions, and their means are over the cations. The mean bond length averages each kind of bond's median. The formation energy is from the elements' crystals and molecules, whose runs had their own cutoff and k-meshes, with no correction. The electrons' responses are plain r²SCAN's. The spectrum is of independent electrons on a finer mesh, with the empty bands raised by HSE06's shift. Tauc's line is fitted where α is 30,000 to 200,000 per cm, and no gap is given where it ends well below the cells' lowest transitions. The index is at 633 nm, from ε∞ in a finite field, with that spectrum's dispersion.", "check_against_measurements": {"summary": "Against measurements on dense films and bulk glasses of oxides and oxynitrides, this method's mean error, and its root-mean-square error in a change, were: density 1% low and 5% (45 cases); Young's modulus 18% low and 21% (29 cases); index 1% high and 3% (34 cases); dielectric constant κ 3% low and 37% (76 cases); Tauc gap 13% low and 23% (31 cases, and 1 with no value). Over amorphous materials of all sorts, they were 1% high and 2% for 50 bond lengths, and 1% high and 13% for 53 coordination numbers. No formation energy or thermal conductivity was compared.", "properties": {"density": {"bar": "met", "least_change_taken_as_resolved": "12%"}, "Young's modulus": {"bar": "missed, with an error in a change of 21% (23% among films), against a bar of 11% and 64% for predicting no change", "least_change_taken_as_resolved": "26%"}, "refractive index": {"bar": "missed, with an error in a change of 4.1% among films, against a bar of 3.5% and 19% for predicting no change", "least_change_taken_as_resolved": "7%"}, "dielectric constant κ": {"bar": "missed, with an error in a change of 37% (45% among films), against a bar of 15% and 90% for predicting no change", "least_change_taken_as_resolved": "57%"}, "Tauc gap": {"bar": "missed, with an error in a change of 23%, against a bar of 9% and 39% for predicting no change", "least_change_taken_as_resolved": "26%"}, "mean bond length": {"bar": "missed, with an error in a change of 2.7% among films, against a bar of 2% and 22% for predicting no change", "least_change_taken_as_resolved": "4%"}, "mean coordination number": {"bar": "missed, with an error in a change of 13% (15% among films), against a bar of 10% and 69% for predicting no change", "least_change_taken_as_resolved": "17%"}}}, "atoms_in_the_cell": {"Hf": 19, "O": 67, "Ti": 4, "Y": 14}, "density_g_per_cm3": 7.246, "youngs_modulus_gpa": 123.474, "mean_coordination": 6.405, "mean_bond_length_angstrom": 2.171, "formation_energy_ev_per_atom": -3.752, "static_dielectric_constant": 18.065, "refractive_index": 2.068, "tauc_gap_ev": 4.378, "bulk_modulus_gpa": 113.631, "shear_modulus_gpa": 46.81, "electronic_dielectric_constant": 4.143, "hse06_gap_between_levels_at_gamma_ev": 4.252, "failures": [], "structure_from_the_learned_potential": {"cubic_cell_side_angstrom": 11.075, "positions_angstrom": {"Hf": [[2.472, 3.98, 10.173], [4.917, 9.152, 4.181], [8.136, 4.923, 10.57], [9.885, 2.649, 6.04], [2.547, 8.55, 10.273], [1.981, 1.955, 1.458], [6.728, 2.272, 9.457], [1.477, 8.229, 6.524], [7.833, 3.765, 3.009], [10.189, 9.687, 0.027], [3.853, 10.181, 7.567], [10.217, 0.968, 2.945], [4.105, 3.671, 4.257], [6.917, 4.603, 6.414], [10.838, 4.544, 1.707], [10.963, 6.39, 9.871], [5.247, 3.801, 1.129], [7.549, 7.15, 4.665], [9.135, 11.033, 8.112]], "O": [[6.267, 10.56, 3.288], [9.525, 0.341, 1.064], [10.778, 4.35, 6.164], [3.602, 4.981, 8.556], [4.932, 1.355, 9.028], [1.13, 0.432, 2.7], [5.45, 10.525, 5.892], [3.208, 0.321, 1.087], [7.092, 5.151, 4.328], [8.542, 3.291, 9.499], [3.688, 2.636, 0.217], [4.188, 4.856, 2.605], [7.871, 0.221, 6.52], [3.265, 10.627, 9.648], [10.446, 9.872, 7.065], [6.392, 7.861, 3.146], [6.384, 3.062, 7.617], [1.073, 9.759, 5.072], [4.767, 2.059, 5.276], [4.047, 5.252, 0.047], [8.252, 1.683, 3.086], [9.804, 4.192, 3.453], [1.003, 9.357, 0.496], [10.721, 7.752, 5.581], [8.36, 8.783, 5.703], [9.074, 5.947, 9.113], [8.006, 3.015, 5.468], [3.574, 10.631, 3.894], [2.817, 2.509, 3.194], [2.034, 9.21, 8.206], [5.882, 2.961, 3.016], [3.496, 8.746, 6.2], [9.816, 5.987, 0.559], [0.634, 4.552, 9.472], [10.311, 1.659, 7.714], [4.293, 7.543, 9.305], [10.913, 1.527, 4.825], [1.695, 6.789, 10.731], [3.542, 8.406, 0.82], [6.106, 5.859, 8.004], [7.014, 4.977, 1.525], [0.833, 5.929, 2.785], [10.567, 11.025, 9.679], [5.636, 9.502, 8.135], [9.72, 10.217, 3.624], [8.172, 9.141, 0.573], [8.015, 0.716, 9.649], [11.049, 2.471, 1.77], [1.659, 4.183, 0.99], [1.162, 1.935, 10.584], [2.263, 6.429, 6.089], [8.04, 9.245, 8.309], [5.943, 7.981, 5.767], [2.287, 2.807, 8.468], [0.458, 6.873, 7.926], [2.826, 0.689, 6.934], [6.164, 4.156, 10.248], [8.343, 6.08, 6.306], [5.642, 10.413, 0.077], [6.139, 1.877, 0.425], [9.009, 3.619, 0.939], [4.98, 4.814, 5.829], [2.615, 3.474, 5.719], [9.044, 6.994, 3.364], [6.699, 6.719, 10.624], [3.476, 7.985, 3.374], [10.186, 8.291, 9.744]], "Ti": [[10.312, 9.549, 5.196], [4.415, 0.639, 10.807], [5.137, 5.886, 9.622], [6.86, 9.6, 6.683]], "Y": [[7.75, 7.228, 1.611], [2.402, 9.694, 2.331], [1.385, 0.811, 8.727], [2.879, 6.376, 1.795], [1.511, 4.723, 7.287], [6.592, 1.111, 4.728], [9.965, 2.024, 10.69], [4.357, 6.714, 6.824], [6.527, 8.825, 9.969], [9.376, 7.59, 7.57], [10.676, 5.892, 4.521], [2.235, 1.0, 4.754], [7.233, 0.099, 1.465], [4.152, 2.714, 7.3]]}}, "structure_relaxed_by_dft": {"cubic_cell_side_angstrom": 11.057, "positions_angstrom": {"Hf": [[2.461, 3.986, 10.162], [4.891, 9.133, 4.197], [8.115, 4.919, 10.546], [9.846, 2.629, 6.042], [2.563, 8.531, 10.245], [1.981, 1.957, 1.454], [6.718, 2.26, 9.432], [1.478, 8.232, 6.506], [7.814, 3.753, 3.021], [10.184, 9.668, 0.038], [3.863, 10.181, 7.564], [10.209, 0.97, 2.931], [4.09, 3.674, 4.246], [6.899, 4.6, 6.404], [10.816, 4.542, 1.702], [10.939, 6.388, 9.858], [5.241, 3.79, 1.127], [7.524, 7.141, 4.66], [9.144, 10.999, 8.101]], "O": [[6.256, 10.54, 3.301], [9.522, 0.345, 1.051], [10.744, 4.324, 6.163], [3.593, 4.976, 8.545], [4.916, 1.346, 9.004], [1.128, 0.431, 2.688], [5.44, 10.522, 5.903], [3.212, 0.326, 1.085], [7.046, 5.151, 4.318], [8.519, 3.286, 9.469], [3.681, 2.64, 0.211], [4.184, 4.853, 2.594], [7.89, 0.223, 6.506], [3.265, 10.604, 9.637], [10.461, 9.839, 7.064], [6.366, 7.855, 3.148], [6.39, 3.027, 7.58], [1.07, 9.752, 5.046], [4.722, 2.041, 5.255], [4.046, 5.244, 0.044], [8.237, 1.676, 3.071], [9.78, 4.189, 3.442], [1.014, 9.324, 0.497], [10.711, 7.745, 5.561], [8.354, 8.771, 5.687], [9.056, 5.934, 9.086], [7.981, 3.017, 5.421], [3.571, 10.617, 3.887], [2.795, 2.521, 3.191], [2.045, 9.192, 8.198], [5.864, 2.946, 3.011], [3.497, 8.751, 6.179], [9.787, 5.987, 0.558], [0.602, 4.533, 9.479], [10.298, 1.656, 7.721], [4.28, 7.528, 9.269], [10.87, 1.511, 4.824], [1.702, 6.763, 10.703], [3.56, 8.388, 0.813], [6.105, 5.835, 7.992], [6.997, 4.96, 1.522], [0.819, 5.924, 2.783], [10.565, 10.995, 9.665], [5.641, 9.493, 8.128], [9.694, 10.193, 3.602], [8.167, 9.123, 0.58], [8.009, 0.702, 9.631], [11.03, 2.476, 1.772], [1.666, 4.186, 1.002], [1.17, 1.934, 10.569], [2.261, 6.424, 6.092], [8.037, 9.226, 8.285], [5.938, 7.971, 5.775], [2.274, 2.819, 8.452], [0.459, 6.862, 7.913], [2.825, 0.697, 6.929], [6.144, 4.142, 10.222], [8.349, 6.059, 6.275], [5.645, 10.396, 0.08], [6.124, 1.872, 0.415], [8.994, 3.618, 0.924], [4.959, 4.797, 5.836], [2.594, 3.478, 5.705], [9.024, 6.977, 3.361], [6.681, 6.708, 10.607], [3.455, 7.967, 3.378], [10.162, 8.284, 9.721]], "Ti": [[10.292, 9.543, 5.176], [4.422, 0.646, 10.795], [5.124, 5.871, 9.615], [6.861, 9.589, 6.674]], "Y": [[7.726, 7.21, 1.614], [2.403, 9.675, 2.322], [1.391, 0.803, 8.714], [2.86, 6.359, 1.784], [1.495, 4.71, 7.282], [6.571, 1.118, 4.729], [9.96, 2.031, 10.65], [4.345, 6.71, 6.838], [6.542, 8.822, 9.954], [9.372, 7.571, 7.551], [10.651, 5.873, 4.532], [2.238, 1.007, 4.754], [7.231, 0.1, 1.477], [4.139, 2.725, 7.281]]}}, "run_times": ["melt and quench on the learned potential PET-MAD-S 1.6 (with VASP's single points, to correct its pressure), 6 runs (96 to 104 atoms): 5,627 to 7,060 s each on 4 vCPUs (AMD EPYC).", "r²SCAN+rVV10 relaxation in VASP, 6 runs (96 to 104 atoms): 358 to 845 s each on 16 vCPUs (AMD EPYC, Intel Xeon).", "r²SCAN response to a field in VASP, 4 runs (96 to 104 atoms): 950 to 2,027 s each on 16 vCPUs (AMD EPYC, Intel Xeon).", "r²SCAN+rVV10 force constants in VASP, 4 runs (96 to 104 atoms): 537 to 945 s each on 16 vCPUs (AMD EPYC).", "r²SCAN+rVV10 elastic constants in VASP, 6 runs (96 to 104 atoms): 894 to 3,186 s each on 16 vCPUs (AMD EPYC, Intel Xeon).", "HSE06 levels in VASP, 4 runs (96 to 104 atoms): 209 to 421 s each on 16 vCPUs (AMD EPYC).", "r²SCAN optical spectrum in VASP, 4 runs (96 to 104 atoms): 659 to 1,047 s each on 16 vCPUs (AMD EPYC, Intel Xeon)."]}